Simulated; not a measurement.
{"formula": "La2O3", "space_group": "Ia-3", "property": "point defect", "of": {"defect": "Hf on La's site", "site": ["La", "8a", 0, 0, 0]}, "method": {"name": "r²SCAN supercell at one k-point, searched from several starting structures in PBEsol, relaxed in VASP, given its energies by single points in our DFT code, corrected for its size, and set against HSE06's band edges", "program": "VASP 6.6.1 for the supercells' structures, with our DFT code for their energies, our DFT code for the band edges and the permittivity, and pydefect 0.10.1 for the correction", "known_error": "Twenty donors' levels were 0.15 eV from measured ones on average, but the seven deeper than 0.1 eV were 0.4 off and the worst 1.4; formation energies were 0.5 eV off for Schottky and Frenkel pairs, nearly all in halides, and a like calculation of neutral oxygen vacancies was 0.8 eV off. All those tests but the oxygen vacancies' had VASP's energies for the supercells, and not our DFT code's. The cells weren't relaxed again in our DFT code, which would usually change the energies only slightly."}, "notes": ["The remaining notes are on the crystal's structure and ground state.", "The gap in r²SCAN is typically 20 to 30% too narrow, by our tests."], "caution": "Some of these results are doubtful; see the notes after them.", "structure": {"cell": {"a": 11.379}, "sites": [["La", "8a", 0, 0, 0], ["La", "24d", 0.2789, 0, 0.25], ["O", "48e", 0.102, 0.1393, 0.6285]], "relaxed_in": "r²SCAN", "starting_structure": "a calculated one from the Materials Project"}, "values": {"host_band_gap_eV": 4.92, "stable_charges": [1, 0], "further_charges_may_be_stable": true, "transition_levels": [{"charges": "+1/0", "above_valence_band_eV": null, "below_conduction_band_eV": null}], "formation_energy_with_fermi_level_at_valence_band_top_eV": {"+1": -3.44, "0": null, "-1": 6.58}, "formation_energy_with_fermi_level_in_mid_gap_eV": -0.97, "growth_for_these_energies": {"favours_the_defect": "most", "chemical_potentials_from_elements_at_0_K_eV": {"Hf": -0.01, "La": -0.24}, "in_equilibrium_with": ["solid Hf₆O (structure by analogy)", "solid La₂Hf₂O₇ from the Materials Project"]}}, "ground_state": {"method": "r²SCAN", "program": "our DFT code", "energy_above_hull_meV_per_atom": 0, "magnetic_order": "none"}, "notes_on_the_results": {"notes": ["Charges from +1 to −1 were calculated, in a supercell of 80 atoms whose images lie 11.4 Å apart. There, at one mean-value k-point, away from Γ, VASP relaxed 22 defect structures with PBEsol, and then, with r²SCAN, the best at each charge that the defect held. A relaxation stops, often at its first step in the second functional, once it is predicted to gain under 4 meV more in the first or 8 meV in the second, and that gain is counted. One that runs out of steps may have up to 50 meV left. The size correction (after Kumagai and Oba) uses a static permittivity of 17.3. Each of two sites of La had its own search through the charges. The numbers here are for the site La1, on which the defect costs least in PBEsol at a charge of +1.", "Aligned by the mean electrostatic potential, HSE06's valence-band top lies 0.67 eV below r²SCAN's, and its conduction-band bottom 0.35 eV above r²SCAN's, whose gap is 3.90 eV with the supercell's settings. Unless it is said below, a deep level stays put while those edges move, so its depth changes by that edge's shift.", "The formation energies and levels are from single points in our DFT code with r²SCAN, at the same k-point, on the structures that VASP relaxed: the perfect cell's and the defect's at charges of +1, 0 and −1. The elements' energies are our DFT code's too, as the chemical potentials are. The structures, the spins, the orbitals that decide which states count, the trapped electron's binding and the band masses are VASP's. So are r²SCAN's own gap and band edges above. Any other structure's energy is VASP's, plus the two codes' difference at the nearest of those charges.", "With r²SCAN, VASP also ran the states that are stable or nearly so in a larger supercell, of 160 atoms whose images lie 16.1 Å apart, but at a charge of −1, a carrier that was held in the first cell didn't stay localised there. So they all keep the first cell's energies, of which that state's is less sure than usual.", "The level (+1/0) isn't settled: at a charge of 0, the search for a trapped electron found only one that has at most a quarter of its orbital on any one atom, and whose depth this method can't give. Such a carrier can still be a small polaron that one atom shares with its neighbours. By r²SCAN or r²SCAN+rVV10, with the self-interaction taken out, most that we examined had over two thirds of their orbital on seven atoms. It isn't known whether the defect can turn negative.", "At a charge of +1, it has 6 O at 2.14 Å, where La had 6 O at 2.45 Å.", "At a charge of −1 it or the atoms near it can rearrange, but the best such structure that was found misses being stable by 0.20 eV where it comes nearest: it has 3 O at 2.03 Å, where La had 6 O at 2.45 Å (of which 3 O are now 2.70 Å away), and lies 0.5 Å off the site.", "Where Hf has a partly filled d or f shell, its levels are less sure, since r²SCAN misplaces such a shell. Much of the conduction-band bottom lies on La, whose 4f levels r²SCAN misplaces, so the defect's levels are less sure than usual. At a charge of −1 the extra electrons spread widely from each of the search's usual starting structures that settled in PBEsol, whose conduction band lies too low. So three distorted starting structures were relaxed again at a k-point where that band lies 0.29 eV higher. The lowest structure that kept those electrons localised was relaxed in r²SCAN at the usual k-point, and kept them there too.", "The levels on the other site are only for information, and are from r²SCAN's energies, counted from HSE06's valence-band top. On La2 it costs 0.06 eV more in mid-gap, and has (+2/+1) at 0.55 eV; (+1/0) at 4.30 eV, though that isn't settled. On La2 the levels aren't settled, since at a charge of 0 a run didn't finish or didn't settle. So a lower state on another site may have been missed.", "These further numbers aren't settled. A state at a charge of 0 isn't counted, since a carrier might trap itself more deeply. If it is counted, then by r²SCAN's own states, at +1, 0 and −1, (+1/0) lies 0.62 eV below the conduction-band bottom. At a charge of 0 the search for a trapped electron found one that is bound by 0.69 eV, but only 20% of it lies on its leading atom. The distortion that traps the electron costs 0.87 eV, so that its light would peak at 3.36 eV.", "These numbers aren't settled, and are only for information. With the Fermi level at the valence-band top, the formation energy came out at 1.46 eV or less at a charge of 0. A bound isn't a run's energy, but that of the next charge with a weakly bound carrier added.", "O₂ is taken as no richer than at 1000 K and 1 bar, and all else is at 0 K. With the Fermi level less than 3.44 eV above the valence-band top its energy is below zero, so it would form until it had pushed the Fermi level back.", "Places off the site weren't searched at a charge of +1, and so small an ion may lie lower at one. Only the nearest neighbours are listed, so longer bonds may be left out. An element's sites are numbered in the order in which the structure lists them. HSE06 often makes so wide a gap too narrow, by a few tenths of an eV or, in the widest, by over 2 eV, so levels may lie further from one edge or both than is given, and one just inside the true gap may be missed. The edges' error also passes into the formation energies of charged states, and of those with a shallow or localised carrier.", "Another form of this crystal is 3 meV per atom lower, so this one may be unstable to a distortion that this supercell can't hold."]}, "run_times": {"this_property": ["Our DFT code, r²SCAN single point, 5 runs: from 14 s (40 atoms, 3×3×3 k-mesh) to 3.2 min (80 atoms, 1 k-point, spin-polarised) on 4 vCPUs, summing to 7.7 min.", "Our DFT code, HSE06 single point with band energies (40 atoms, 2×2×2 k-mesh, bands at 2 k-points): 3.7 min on 16 vCPUs (AMD EPYC).", "Our DFT code, r²SCAN single point with band energies (40 atoms, 3×3×3 k-mesh, bands at 4 k-points): 11 s on 16 vCPUs (AMD EPYC).", "Our DFT code, r²SCAN DFPT Γ-point phonons, permittivity and Born charges with their ground state (40 atoms, 3×3×3 k-mesh, further k-points of its own for the field's response): 2.3 min on 16 vCPUs (AMD EPYC).", "pydefect, finite-size charge corrections, 37 runs: 2 to 5 s each on 4 vCPUs, summing to 92 s.", "Its runs, timed or not, include those on the perfect crystal, and any on an element, but not those behind its hull of competing phases."]}}